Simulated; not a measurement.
{"title": "CCl₄(g) → CCl₃* + Cl*, at the two atoms of one dimer (bare Ga and bare P) on GaP(001)-2×4 with mixed dimers", "sort": "dissociative adsorption", "process": "epitaxy on GaP from the vapour, or its doping, pretreatment or contamination", "equation": "CCl₄(g) → CCl₃* + Cl*", "surface": "GaP(001)-2×4 with mixed dimers: one Ga–P dimer on a whole layer of paired Ga atoms. It is clean. The site is the two atoms of one dimer (Ga and P), which are bare. In the equation, * marks a group on the surface.", "molecules": ["carbon tetrachloride"], "series": [{"series": "dissociative adsorption, as the crystal changes (reaction: CCl₄(g) → CCl₃* + Cl*; face: (001)-2×4 with mixed dimers; cover of the other sites: none; site: the two atoms of one dimer)", "what_changes": "the crystal", "here": "GaP, at the two atoms of one dimer (bare Ga and bare P)"}, {"series": "dissociative adsorption, as the reaction changes (crystal: GaP; face: (001)-2×4 with mixed dimers; cover of the other sites: none; at the two atoms of one dimer (bare Ga and bare P))", "what_changes": "the reaction", "here": "CCl₄(g) → CCl₃* + Cl*"}, {"series": "dissociative adsorption, as the face changes (reaction: CCl₄(g) → CCl₃* + Cl*; crystal: GaP; cover of the other sites: none)", "what_changes": "the face", "here": "(001)-2×4 with mixed dimers, at the two atoms of one dimer (bare Ga and bare P)"}], "method": {"slab": "The slab has 7 atomic layers, and was built at the bulk's r²SCAN+rVV10 lattice constants. Its lowest two layers are held, as is the underside's ending of H on three dangling bonds in four. The top's reconstruction and cover were chosen, and weren't tested against others. For this record DFT relaxed all but the 56 held atoms of the slab's 124 (Ga₅₀P₅₀H₂₄), in a periodic cell of 15.38 by 15.38 Å at 90° (2.36 nm²) that is 27.5 Å high. Any DFT that went into making the slab beforehand, as for its lattice constants, was done in our DFT code, another plane-wave PAW code.", "dft": "Plane-wave PAW DFT in VASP 6.6.1, with a cutoff of 500 eV, the single k-point (0.25, 0.25), Gaussian smearing of 0.02 eV and a dipole correction. Each gas is one molecule in a box, at the same cutoff. The PAW datasets are VASP's C_GW_new, Cl_h, Ga_d, H_GW and P_h, whose projectors are applied in real space on slabs. Structures were converged on r²SCAN+rVV10's own forces, to 0.03 eV/Å unless a doubt says otherwise, by our optimiser, in which a learned potential only chooses the next point. Each energy is then a single point from a fresh start, with its total moment held at a whole number. Where a closed shell on a slab had orbitals that polarise easily, or a narrow gap, a start with opposed moments was tried too, and a triplet if that won, if the gap was narrow or, in r²SCAN+rVV10, if one atom had filled and empty levels close together. A molecule with a small gap was tried at other total moments. Other methods began from r²SCAN+rVV10's moments, and on a slab kept an open shell's total. The lowest state is given, and that search can miss a lower one. The values in HSE06-D3(BJ), rev-vdW-DF2 and RPBE are such single points on r²SCAN+rVV10's structures, and not those methods' own minima or saddles. RPBE has no dispersion term, so can put a state that dispersion binds, as it does a large adsorbed molecule, far too high. Short launches in RPBE start each run, seed its spins, and print the charges of r²SCAN+rVV10's orbitals, which they then hold still. Their energies and forces, of which VASP can warn, aren't used.", "search": "Paths were searched with the potential PET-MAD (PET-MAD-S 1.6, learned from r²SCAN without spin), with D3(BJ) added. From 2 choices of reacting atoms it relaxed 94 poses with the bonds half made, tried to climb from 1 of them to saddles, and drove the bonds from 10 other starts, and found 5 paths, repeats included. The choices were of these sorts: CCl₃ goes to the Ga atom and Cl to the P atom; CCl₃ goes to the P atom and Cl to the Ga atom. A path, or another reaction altogether, may exist.", "zero_point_terms": "They are harmonic, from the vibrations of 11 atoms at and around the reacting bonds, with all the others held. Each is for r²SCAN+rVV10's own states, and needn't suit a method whose value is between others. DFT's are from central differences of 0.03 Å, which soften the turning of an X–H, so that a free H₂'s or HF's reads up to about 200i cm⁻¹. "}, "known_errors": ["This sort of step missed our check against measurements. Against 3 measured activation energies of hydrides' and HCl's sticking on Si(001) and Ge(001), with zero-point terms added and the lowest of our mechanisms for each, r²SCAN+rVV10 was off by 0.33 eV on average (98% of their mean size), and too low in each. On the same structures the error was 0.26 eV (77%) in HSE06-D3(BJ), 0.21 eV (62%) in rev-vdW-DF2, 0.19 eV (57%) in RPBE. An apparent activation energy of sticking is only a rough measure of the saddle's energy from the gas. These checks, and any counts of repeated searches, are from calculations in our DFT code, another code. On our DFT code's structures for 81 cases, VASP's barriers and energies differed from that code's by a mean 0.016 eV in r²SCAN+rVV10 (1.4% of their mean size), by 0.009 eV or less in HSE06-D3(BJ) and RPBE (under 1%), and by 0.031 eV in rev-vdW-DF2 (3%). In the 38 quickest of 64 cases that were repeated whole, r²SCAN+rVV10's values differed by a median 0.013 eV (1%). But three of those searches ended with another path or site, and had values up to fourfold, or 1.5 eV, apart.", "In 94 random steps of this kind, a second search with two to four times the tries found a path more than 0.1 eV lower, or one with no barrier, in 6, where barriers averaged 1.0 eV. Six slower ones hadn't ended, and neither search can find a mechanism that wasn't among its routes.", "In our DFT code, a finer k-mesh moved barriers and reaction energies by under 0.01 eV on average (under 1%), and by 0.17 eV at most.", "Energies are electronic ones, extrapolated to no smearing, with no zero-point, thermal or entropy terms and no spin–orbit coupling. They hold for this slab and coverage, and the slab's size wasn't varied for this case."], "reacting_bonds": {"where_the_product's_search_began": "CCl₃ goes to the P atom and Cl to the Ga atom", "bonds_to_form": ["C125–P3", "Cl126–Ga2"], "bonds_to_break": ["C125–Cl126"]}, "outcome": "No path for this step was found, so the barrier is unknown. One search ended thus: “The search hadn't ended after 119 DFT calculations.” The product is the lowest that a separate search with the potential found, relaxed by DFT.", "values": [{"quantity": "barrier", "definition": "No path was found.", "eV": null}, {"quantity": "adsorption energy", "definition": "The energy of the adsorbed complex less that of the reactants apart. It's negative where the gas binds, before it reacts. Only places near the reacting sites were searched.", "eV": {"r²SCAN+rVV10": -0.55, "HSE06-D3(BJ)": -0.64, "rev-vdW-DF2": -0.51, "RPBE": 0.24}, "agreement": "The slab's 3 methods with dispersion agree on the sign, and span 0.13 eV, or 24% of r²SCAN+rVV10's value. RPBE, without dispersion, has the opposite sign to r²SCAN+rVV10.", "zero_point_term_to_add_eV": {"r²SCAN+rVV10": 0.01}}, {"quantity": "reaction energy", "definition": "The energy of the surface after the step less that of the reactants apart. It's negative where the step releases energy.", "eV": {"r²SCAN+rVV10": -2.51, "HSE06-D3(BJ)": -2.61, "rev-vdW-DF2": -2.29, "RPBE": -1.48}, "agreement": "The slab's 3 methods with dispersion agree on the sign, and span 0.32 eV, or 13% of r²SCAN+rVV10's value. RPBE, without dispersion, has the same sign as r²SCAN+rVV10.", "zero_point_term_to_add_eV": {"r²SCAN+rVV10": 0.02}}], "notes": ["HSE06-D3(BJ)'s exact exchange is on VASP's coarser grid (PRECFOCK = Fast). "], "states": {"about": "All of these are r²SCAN+rVV10's, unless a key names another method. An atom's number is its place in the cell, and a bonded neighbour is any atom within about 1.3 times the sum of the covalent radii, which at a saddle can be a mere contact. Energies count from the surface before the step, with any arriving gas far away. A slab's gap and edges are those of the whole thin slab at its k-points, surface states and underside included, so they aren't the material's own. Those points omit Γ, so they can overstate even the slab's gap, and serve only to compare states. Where a molecule has no bound empty level, its LUMO is a state of its box. The dipole is the whole cell's, and is positive where its positive end is on top. Bader's charges are from VASP's smooth valence density, in basins that critic2 found, and in tests lay up to 0.23 e from those of our DFT code (about 6% of Si's, and 10% of H's). ", "in_order": [{"state": "the surface before the step", "is": "a minimum", "bonded_neighbours_Å": {"Ga2": "P3 2.37, Ga11 2.51, Ga10 2.51", "P3": "Ga2 2.37, Ga15 2.38, Ga14 2.39"}, "bader_charges_e": {"Ga2": 0.41, "P3": -0.76}, "gap_eV": {"r²SCAN+rVV10": 1.48, "HSE06-D3(BJ)": 1.94}, "band_edges_from_the_vacuum_eV": {"r²SCAN+rVV10": {"highest_filled": -4.89, "lowest_empty": -3.41}, "HSE06-D3(BJ)": {"highest_filled": -5.05, "lowest_empty": -3.12}}, "dipole_e_Å": -0.3}, {"state": "the arriving gas", "is": "a molecule of CCl₄", "lengths_Å": {"C125–Cl126": 1.77}, "bonded_neighbours_Å": {"C125": "Cl128 1.77, Cl129 1.77, Cl126 1.77, Cl127 1.77", "Cl126": "C125 1.77"}, "bader_charges_e": {"C125": 0.5, "Cl126": -0.13}, "homo_lumo_gap_eV": {"r²SCAN+rVV10": 5.34, "HSE06-D3(BJ)": 6.58}}, {"state": "the adsorbed complex", "is": "a minimum off the path, the lowest that was found with the gas whole, which may lie at another site", "energy_eV": -0.55, "lengths_Å": {"C125–Cl126": 1.78, "Cl126–Ga13": 3.58, "Cl128–Ga17": 3.64}, "bonded_neighbours_Å": {"Ga13": "P33 2.44, P29 2.44, Ga14 2.69", "Ga17": "P21 2.38, P33 2.38, Ga18 2.54", "C125": "Cl129 1.76, Cl127 1.77, Cl126 1.78, Cl128 1.78", "Cl126": "C125 1.78", "Cl128": "C125 1.78"}, "bader_charges_e": {"Ga13": 0.49, "Ga17": 0.54, "C125": 0.49, "Cl126": -0.14, "Cl128": -0.15, "sum over the atoms from the gas": -0.04}, "gap_eV": {"r²SCAN+rVV10": 1.47, "HSE06-D3(BJ)": 1.93}, "dipole_e_Å": -0.17}, {"state": "the surface after the step", "is": "a minimum", "energy_eV": -2.51, "lengths_Å": {"C125–P3": 1.87, "Cl126–Ga2": 2.18, "C125–Cl126": 3.9}, "bonded_neighbours_Å": {"Ga2": "Cl126 2.18, Ga10 2.50, Ga11 2.50, P3 2.56", "P3": "C125 1.87, Ga15 2.44, Ga14 2.45, Ga2 2.56", "C125": "Cl127 1.77, Cl128 1.78, Cl129 1.80, P3 1.87", "Cl126": "Ga2 2.18"}, "bader_charges_e": {"Ga2": 0.69, "P3": -0.02, "C125": -0.07, "Cl126": -0.62, "sum over the atoms from the gas": -1.24}, "gap_eV": {"r²SCAN+rVV10": 1.44, "HSE06-D3(BJ)": 1.9}, "band_edges_from_the_vacuum_eV": {"r²SCAN+rVV10": {"highest_filled": -5.31, "lowest_empty": -3.87}, "HSE06-D3(BJ)": {"highest_filled": -5.49, "lowest_empty": -3.6}}, "dipole_e_Å": -0.84}]}, "structures": {"about": "Positions in Å of the reacting groups and the atoms that hold them, with the vacuum along +z. The slab is periodic in its plane, so two bonded atoms may be printed a cell apart. The minima and saddles are r²SCAN+rVV10's.", "the surface before the step": "Ga2 7.75 6.79 14.72; P3 7.75 9.13 15.11; Ga10 5.62 5.82 13.81; Ga11 9.88 5.84 13.80; Ga14 5.94 9.55 13.61; Ga15 9.56 9.52 13.60", "the surface after the step": "Ga2 7.75 6.35 15.16; P3 7.76 8.89 14.87; Ga10 5.71 5.80 13.81; Ga11 9.79 5.82 13.81; Ga14 5.77 9.54 13.60; Ga15 9.73 9.51 13.58; C125 7.87 9.78 16.51; Cl126 7.71 5.96 17.31; Cl127 6.40 9.49 17.47; Cl128 9.30 9.22 17.40; Cl129 8.04 11.55 16.21"}, "run_times": ["relaxations with the learned potential PET-MAD and D3(BJ) (124 atoms): 49 s on 8 vCPUs (AMD EPYC).", "search for the step's paths with the learned potential PET-MAD and D3(BJ) (129 atoms): 5,454 s on 16 vCPUs (AMD EPYC).", "r²SCAN+rVV10 relaxation in VASP, with the learned potential PET-MAD choosing the steps, 5 runs (124 to 129 atoms): 1,404 to 4,618 s each on 32 vCPUs (AMD EPYC, Intel Xeon).", "r²SCAN+rVV10 single point in VASP, after a rough start in RPBE, 5 runs (124 to 129 atoms): 961 to 1,220 s each on 32 vCPUs (AMD EPYC, Intel Xeon).", "r²SCAN+rVV10 relaxation of a molecule in VASP, with the learned potential PET-MAD choosing the steps (5 atoms): 155 s on 8 vCPUs (AMD EPYC).", "r²SCAN+rVV10 single point of a molecule in VASP, after a rough start in RPBE (5 atoms): 142 s on 8 vCPUs (AMD EPYC).", "r²SCAN+rVV10 search for saddles and their ends in VASP, with the learned potential PET-MAD choosing the steps (129 atoms): 86,559 s on 32 vCPUs (AMD EPYC).", "search for the lowest product with the learned potential PET-MAD and D3(BJ) (129 atoms): 274 s on 16 vCPUs (AMD EPYC).", "rev-vdW-DF2 single point of a molecule in VASP, after a rough start in RPBE (5 atoms): 46 s on 8 vCPUs (Intel Xeon).", "RPBE single point of a molecule in VASP, after a rough start in RPBE (5 atoms): 25 s on 8 vCPUs (Intel Xeon).", "HSE06-D3(BJ) single point of a molecule in VASP, after a rough start in RPBE (5 atoms): 31 s on 8 vCPUs (AMD EPYC).", "rev-vdW-DF2 single point in VASP, after a rough start in RPBE, 3 runs (124 to 129 atoms): 640 to 948 s each on 16 vCPUs (AMD EPYC, Intel Xeon).", "RPBE single point in VASP, after a rough start in RPBE, 3 runs (124 to 129 atoms): 542 to 856 s each on 16 vCPUs (AMD EPYC, Intel Xeon).", "HSE06-D3(BJ) single point in VASP, after a rough start in RPBE, 3 runs (124 to 129 atoms): 2,718 to 8,537 s each on 32 vCPUs (AMD EPYC).", "r²SCAN+rVV10 force constants by finite differences in VASP, 3 runs (124 to 129 atoms): 11,598 to 22,674 s each on 32 vCPUs (AMD EPYC).", "r²SCAN+rVV10 force constants by finite differences in VASP (5 atoms): 801 s on 8 vCPUs (AMD EPYC)."]}